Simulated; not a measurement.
{"formula": "FeS2", "space_group": "Pa-3", "property": "a first look at the mean thermal expansion and, from orthorhombic up, each axis's", "method": {"name": "quasi-harmonic phonons in a learned potential, starting from the crystal as relaxed in r²SCAN", "program": "the learned potential PET-MAD", "settings": {"potential": "PET-MAD"}, "run_in": "PET-MAD", "by_quantity": ["bulk modulus: PET-MAD, Reuss's bound at 300 K, on a structure that the potential relaxed and DFT didn't", "Grüneisen parameter, linear thermal expansion: PET-MAD, quasi-harmonic to first order, on a structure that the potential relaxed and DFT didn't, at 300 K", "heat capacity: PET-MAD, quasi-harmonic to first order, at constant pressure, on a structure that the potential relaxed and DFT didn't, at 300 K", "mean linear thermal expansion: PET-MAD, quasi-harmonic to first order, on a structure that the potential relaxed and DFT didn't"], "in_general": "The potential, not DFT, relaxes the crystal, whose phonons are calculated with it pulled and pushed. Grüneisen's relation gives the expansion, at the volume of 0 K. A potential's phonons can change erratically with strain. Which axis expands most is often wrong. The potential gives the forces and stresses. Our own scripts relax the crystal and take its compliance and force constants by finite differences, phonopy interpolates those, and the scripts sum over the modes.", "caveats": ["This first-order formula was chosen here over the full quasi-harmonic one because it matched measured expansions better, and this crystal may have been among those compared."]}, "structure": {"cell": {"a": 5.403}, "sites": [["Fe", "4a", 0, 0, 0], ["S", "8c", 0.385, 0.385, 0.385]], "relaxed_in": "r²SCAN", "starting_structure": "a measured one from the Crystallography Open Database"}, "values": {"mean_linear_thermal_expansion_at_300_K_by_a_learned_potential_in_10⁻⁶/K": 7.1, "mean_linear_thermal_expansion_from_300_to_1000_K_by_a_learned_potential_in_10⁻⁶/K": 8.0, "mean_Grüneisen_parameter_at_300_K_by_a_learned_potential": 1.25, "thermal_pressure_coefficient_at_300_K_by_a_learned_potential_in_MPa/K": 3.25, "Reuss_bulk_modulus_at_300_K_by_a_learned_potential_in_GPa": "150.1 (and 154.2 at 0 K without vibrations)", "heat_capacity_at_constant_pressure_at_300_K_by_a_learned_potential_in_J/(K·mol_of_atoms)": 20.9, "thermal_expansion_along_a_at_300_K_by_a_learned_potential_in_10⁻⁶/K": 7.1, "thermal_expansion_along_b_at_300_K_by_a_learned_potential_in_10⁻⁶/K": 7.1, "thermal_expansion_along_c_at_300_K_by_a_learned_potential_in_10⁻⁶/K": 7.1}, "notes_on_the_results": {"notes": ["Thermal expansion, quasi-harmonic to first order, in the learned potential PET-MAD, which learned r²SCAN. The potential itself relaxed the crystal, to 13.12 Å³ per atom, and every value here is for that structure, which DFT didn't relax. The phonons are on a dense mesh, with the crystal pulled and pushed a little. It leaves out electrons, spins, defects, melting and other changes of phase, and any anharmonicity beyond the modes' shift with strain.", "At 300 K the mean linear coefficient is 7.1 × 10⁻⁶/K. The mean coefficient is 2.6 at 100 K, 5.9 at 200 K, 7.7 at 400 K, 7.9 at 500 K, 8.2 at 700 K, 8.3 at 1000 K and 8.4 at 1300 K, and averages 8.0 from 300 to 1000 K. The modes and the stiffness are kept as at 0 K, so a real crystal's coefficient usually rises further when hot.", "At 300 K the coefficient is the mean Grüneisen parameter, 1.25, times the heat capacity, 2.61 J/(K cm³), over three times the bulk modulus, 151.8 GPa by Reuss's bound, all at the volume that zero-point motion gives at 0 K. The first two multiply to the thermal pressure coefficient, by which the pressure rises at fixed volume: 3.25 MPa/K.", "The lowest third of the modes, at 209 cm⁻¹ on average and with 63% of their kinetic energy on Fe, have a Grüneisen parameter of 1.48, and add 3.1 × 10⁻⁶/K to the mean coefficient. For the middle third (318 cm⁻¹, 81% on S) those are 1.40 and 2.7, and for the highest (390 cm⁻¹, 82% on S) 0.79 and 1.4.", "Zero-point motion changes the static crystal's volume by +0.53%, and warming to 300 K by a further +0.36%. That takes the bulk modulus from the static crystal's 154.2 GPa to 150.1. The heat capacity at 300 K is 20.8 J/(K·mol of atoms) at constant volume, and 20.9 at constant pressure."]}, "run_times": {"this_calculation": ["The learned potential PET-MAD, relaxation (12 atoms): 14 s on 4 vCPUs (AMD EPYC).", "The learned potential PET-MAD, relaxation, and quasi-harmonic phonons in supercells (12-atom unit cell): 95 s on 4 vCPUs (AMD EPYC).", "Together these used 7.3 vCPU-minutes."]}}